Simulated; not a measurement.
{"subject": "Diffusion of one W adatom on Cu(100) with Pt in a quarter of its top layer", "series": ["Adatoms on Cu(100) with Pt in a quarter of its top layer, in which the adatom changes", "W adatoms on Cu(100), with a solute in a quarter of its top layer, in which the solute changes"], "substrate": "The cell has Cu₇₆Pt₄ and one adatom, in 10.07 × 10.07 Å at 90°, and is 22.6 Å high. It was cut from the fcc crystal (a = 3.561 Å in r²SCAN+rVV10), with close-packed rows along x, and its lowest 32 atoms are held. The added element's arrangement is a chosen model, p(2×2), and wasn't compared with others, such as mixed, clustered or misfitted ones. The clean slab was relaxed in each semilocal method, also from one random shake, which found nothing lower by over 0.02 eV. No other reconstruction was tried, whatever the real face does.", "method": {"r²SCAN+rVV10": "Plane-wave PAW in the DFT code, with a cutoff of 570 eV (the middle of a smooth one), 3 × 3 k-points centred on Γ, Gaussian smearing of 0.15 eV extrapolated to zero, and a dipole correction. Spin is collinear, with a free moment. Each site and saddle is converged to 0.03 eV/Å on DFT's own forces, and each saddle's DFT curvature along its path is negative or nearly zero, unless a doubt says otherwise. Forces had an SCF tolerance of 1e-6 eV an atom, which is looser than the default. Each energy had the default, and the program's search for lower electronic states.", "PBEsol": "Converged in the same way at its own lattice constant (+0.1%), with a cutoff of 420 eV. r²SCAN+rVV10's points didn't give its barriers, so it had a search of its own, from those paths.", "RPBE": "Converged in the same way at its own lattice constant (+3.2%), with a cutoff of 420 eV. r²SCAN+rVV10's points didn't give its barriers, so it had a search of its own, from those paths.", "search": "The learned potential PET-MAD-S v1.6.0 and then PET-OMat-S v1.0.0, corrected to this case's 61 r²SCAN+rVV10 points, proposed the structures. From 9 unlike places it found 1 site and traced 2 paths between sites, and 4 exchanges with one surface atom, of which DFT followed the lowest if it came within about 0.6 eV of the hops. Every energy here is DFT's, but which sites a saddle joins, and the stability of each point in other directions, rest on that corrected potential.", "left_out": "The energies have no zero-point or thermal part, and no spin–orbit coupling. The cell is neutral, and the surface has no defects but those named."}, "known_errors": ["No measurement on a strained, capped, alloyed or partly covered metal was compared. Against 87 measured barriers on flat faces, mostly of metals, r²SCAN+rVV10's median error is 26% (0.08 eV), more often too high than too low, which misses our mark of 20%. Between cases that share an adatom or a substrate and differ by over 0.1 eV, it has the right order in 169 of 186 pairs, with a mean error of 47% of the mean difference. The measurements have errors too, and those of different laboratories sometimes differ severalfold. On the 67 that all three have, the median errors are 25% in r²SCAN+rVV10, 26% in PBEsol and 19% in RPBE.", "Against 26 measured adsorption energies of metal atoms, nearly all on metals, r²SCAN+rVV10's median error is 26% (0.53 eV; always guessing the measured median gives 15%), and it binds too strongly in 21. That misses our mark of 10%.", "A harder search from other starts, begun on another potential, was made for 24 random cases of this sort. It changed none of 31 barriers by over 0.03 eV, and 2 more had a value in only one of the searches. Rearranged structures are only met by chance, and it met one over 0.1 eV below the usual search's lowest in 1 of those cases. In one its lowest site was 1.6 eV (20%) higher.", "In 15 random cases on flat metals, two more layers with a finer k-mesh and more vacuum changed barriers by a mean of 0.01 eV (2% of their mean size) and at most 0.03 eV, and adsorption energies by a mean of 0.04 eV (1% or less of their mean size) and at most 0.14 eV. In 1 case the larger cell gave no barrier. In one more the two cells' lowest sites were unlike structures, 2.8 eV apart.", "In 11 random cases on flat metals, a wider cell changed barriers by a mean of 0.01 eV (3% of their mean size) and at most 0.07 eV, and adsorption energies by a mean of 0.04 eV (1% of their mean size) and at most 0.11 eV. In one more the two cells' lowest sites were unlike structures, 1.1 eV apart."], "meanings": "An adsorption energy is from the clean slab and the free atom, and is negative where the atom binds. A barrier for hopping is the highest saddle on the lowest route that was found from the adatom's lowest site to a copy of it, less that site's energy. A structure counts as rearranged, and not as a site, if an atom of the slab has left its place, or if the adatom lies over 2 Å below where it would touch the slab from above (by covalent radii). In an exchange the adatom takes a surface atom's place, and that atom becomes the adatom. Its barrier also counts from the lowest site.", "doubts": ["Some of these results are doubtful; see the notes after them."], "energies_eV": {"barrier for hopping, in the easiest direction": {"r²SCAN+rVV10": 0.763, "PBEsol": 0.961, "RPBE": 0.746}, "adsorption energy": {"r²SCAN+rVV10": -4.054, "PBEsol": -4.799, "RPBE": -3.535}, "energy after an exchange, from the adatom's lowest site": {"r²SCAN+rVV10": -1.533}, "adsorption energy in the rearranged structure": {"r²SCAN+rVV10": -5.531}}, "not_found": ["The barrier for exchange with a surface atom isn't given in r²SCAN+rVV10, as r²SCAN+rVV10's lowest route slides a whole endless row of the surface, which only so small a cell allows. That route's top lies 0.46 eV above the site.", "The barrier for exchange with a surface atom isn't given in PBEsol, as PBEsol's lowest route slides a whole endless row of the surface, which only so small a cell allows. That route's top lies 0.48 eV above the site."], "agreement_between_methods": ["The barrier for hopping spans 0.215 eV among these 3 methods, or 26% of their mean size.", "The adsorption energy spans 1.264 eV among these 3 methods, or 31% of their mean size.", "They agree on the sign of each energy that more than one of them gives."], "rates_per_second": {"about": "At 25, 100, 250 and 400 °C, for crossing one copy of that saddle from the site that its barrier counts from, by transition-state theory with no tunnelling or recrossing. The prefactors haven't been checked against measurements, and an error of 0.1 eV in a barrier changes a rate 49-fold at 25 °C and 5.6-fold at 400 °C.", "hopping, in the easiest direction": {"prefactor": "6.2e12, 7.8e12, 1.1e13, 1.4e13 (assumed to be kT/h, so these rates may be tenfold off or more)", "r²SCAN+rVV10": "7.9e-1, 3.9e2, 4.9e5, 2.7e7", "PBEsol": "3.5e-4, 8.2e-1, 6.0e3, 9.0e5", "RPBE": "1.5e0, 6.5e2, 7.1e5, 3.6e7", "fastest_over_slowest": "4.3e3, 8.0e2, 1.2e2, 41"}, "exchange with a surface atom": {"prefactor": "6.2e12, 7.8e12, 1.1e13, 1.4e13 (assumed to be kT/h, so these rates may be tenfold off or more)", "RPBE": "1.5e6, 3.9e7, 1.8e9, 1.6e10"}}, "routes_in_r²SCAN+rVV10": {"barrier for hopping, in the easiest direction": "Routes of this height span the whole plane. On the corrected potential one of them has 2 moves, of 2.5 and 2.5 Å, and advances by (-5.0, 0.0) Å."}, "sites_and_saddles_in_r²SCAN+rVV10": {"lowest site": {"place": "a fourfold hollow", "nearest_neighbours_A": "1 Pt at 2.42, 3 Cu at 2.49", "height_over_the_clean_slab's_outermost_atom_A": 1.67, "most_displaced_atom_of_the_slab": "Pt, by 0.13 Å", "adatom's_Bader_charge_e": 0.5, "adatom's_Hirshfeld_moment_muB": 2.63, "cell's_moment_muB": 3.27, "change_in_the_work_function_eV": -0.48, "atoms_around_the_adatom_A": "W 0.00 0.00 0.00; Pt 1.31 -1.32 -1.56; Cu 1.31 1.30 -1.67; Cu -1.31 -1.32 -1.66; Cu -1.32 1.31 -1.67; Cu -0.01 0.00 -3.48"}, "saddle of the hop": {"energy_over_the_lowest_site_eV": 0.763, "nearest_neighbours_A": "1 Cu at 2.33, 1 Cu at 2.50, 2 Pt at 2.61", "height_over_the_clean_slab's_outermost_atom_A": 1.44, "most_displaced_atom_of_the_slab": "Cu, by 0.78 Å", "adatom's_Bader_charge_e": 0.66, "adatom's_Hirshfeld_moment_muB": 2.38, "cell's_moment_muB": 2.89, "change_in_the_work_function_eV": -0.32, "adatom's_rough_share_of_the_motion_along_the_path": 0.34, "atoms_around_the_adatom_A": "W 0.00 0.00 0.00; Cu 0.00 -0.69 -2.23; Cu 0.00 2.00 -1.50; Pt -2.25 -0.57 -1.20; Pt 2.25 -0.57 -1.20; Cu 0.00 -3.02 -1.53; Cu -2.49 1.93 -1.36; Cu 2.50 1.94 -1.36; Cu -1.36 0.79 -3.35; Cu 1.36 0.79 -3.35; Cu -1.42 -1.96 -3.40; Cu 1.43 -1.96 -3.40"}, "saddle of the exchange, whose barrier isn't given": {"nearest_neighbours_A": "1 Cu at 2.39, 1 Cu at 2.41, 1 Pt at 2.45, 1 Cu at 2.54, 1 Cu at 2.58", "height_over_the_clean_slab's_outermost_atom_A": 1.29, "most_displaced_atom_of_the_slab": "Cu, by 2.44 Å, with its neighbours 1 Cu at 2.32, 1 W at 2.39, 1 Pt at 2.46, 1 Cu at 2.56 Å", "adatom's_Bader_charge_e": 0.58, "adatom's_Hirshfeld_moment_muB": 2.07, "cell's_moment_muB": 2.82, "change_in_the_work_function_eV": -0.22, "adatom's_rough_share_of_the_motion_along_the_path": 0.39, "atoms_around_the_adatom_A": "W 0.00 0.00 0.00; Cu 0.18 -2.37 0.23; Cu -1.03 1.70 -1.35; Pt 1.60 1.40 -1.23; Cu -2.04 -1.19 -0.93; Cu 2.01 -1.18 -1.11; Cu 0.29 0.13 -3.01; Cu -2.18 0.15 -3.12; Cu 0.32 -2.31 -3.08; Pt -3.46 1.23 -1.26; Cu -1.00 -3.57 -1.37; Cu 0.32 2.71 -3.14"}, "end of the exchange": {"energy_over_the_lowest_site_eV": -1.533, "nearest_neighbours_A": "1 Pt at 2.46, 1 Cu at 2.49, 1 Pt at 2.52, 1 Cu at 2.56, 2 Cu at 2.58, 1 Cu at 2.59, 1 Cu at 2.61, 1 Cu at 2.65", "height_over_the_clean_slab's_outermost_atom_A": 0.05, "most_displaced_atom_of_the_slab": "Cu, by 2.57 Å, with its neighbours 1 Cu at 2.43, 1 Cu at 2.44, 1 W at 2.49, 1 Pt at 2.55 Å", "place": "in the place of the atom that it pushed out", "adatom's_Bader_charge_e": 0.84, "adatom's_Hirshfeld_moment_muB": 0.0, "change_in_the_work_function_eV": -0.24, "atoms_around_the_adatom_A": "W 0.00 0.00 0.00; Pt -0.11 -2.46 0.02; Cu 1.40 1.20 1.68; Pt -0.07 2.52 0.07; Cu -2.56 -0.02 -0.11; Cu 1.24 1.24 -1.89; Cu 1.24 -1.24 -1.89; Cu 2.59 -0.03 -0.04; Cu -1.31 1.25 -1.89; Cu -1.34 -1.25 -1.92; Cu 2.42 -2.52 -0.04; Cu 2.48 2.54 -0.05; Cu -2.58 2.49 -0.05; Cu -2.62 -2.53 -0.05; Cu -0.05 0.00 -3.67"}, "rearranged structure": {"energy_over_the_lowest_site_eV": -1.477, "nearest_neighbours_A": "1 Cu at 2.42, 1 Cu at 2.47, 1 Cu at 2.48, 1 Pt at 2.51, 1 Pt at 2.55, 1 Cu at 2.56, 1 Cu at 2.57, 1 Cu at 2.70", "height_over_the_clean_slab's_outermost_atom_A": 0.14, "most_displaced_atom_of_the_slab": "Cu, by 3.91 Å, with its neighbours 1 Cu at 2.35, 1 W at 2.42, 1 Cu at 2.58 Å", "adatom's_Bader_charge_e": 0.89, "adatom's_Hirshfeld_moment_muB": 0.27, "cell's_moment_muB": 0.47, "change_in_the_work_function_eV": -0.3, "atoms_around_the_adatom_A": "W 0.00 0.00 0.00; Cu 1.39 -0.89 1.77; Cu -1.20 -0.27 -2.14; Cu 1.31 -0.28 -2.09; Pt -2.26 1.08 -0.07; Pt 2.33 1.04 0.00; Cu 0.05 2.56 0.15; Cu 0.10 -2.55 0.27; Cu -2.27 -1.46 -0.12; Cu 2.52 -1.50 -0.20; Cu -1.17 2.28 -2.02; Cu 1.30 2.26 -2.00; Cu -1.14 -2.74 -1.98; Cu 1.31 -2.76 -2.00; Cu 0.07 1.03 -3.80; Cu 0.07 -1.54 -3.80; Cu -3.70 -0.23 -1.88"}}, "in_the_other_searches": {"PBEsol": {"lowest site": {"place": "a fourfold hollow", "nearest_neighbours_A": "1 Pt at 2.38, 2 Cu at 2.42, 1 Cu at 2.43", "size_of_the_adatom's_moment_muB": 1.32}, "saddle of the easiest hop": {"place": "a bridge", "nearest_neighbours_A": "1 Pt at 2.35, 1 Cu at 2.36", "size_of_the_adatom's_moment_muB": 2.71}}, "RPBE": {"lowest site": {"place": "a fourfold hollow", "nearest_neighbours_A": "1 Pt at 2.43, 1 Cu at 2.51, 2 Cu at 2.52", "size_of_the_adatom's_moment_muB": 2.28}, "saddle of the easiest hop": {"nearest_neighbours_A": "1 Cu at 2.37, 1 Cu at 2.47, 1 Pt at 2.59, 1 Pt at 2.60", "size_of_the_adatom's_moment_muB": 1.78}}}, "clean_surface": {"work_function_eV": {"r²SCAN+rVV10": 4.97, "PBEsol": 5.01, "RPBE": 4.68}, "top_layer's_d_band_centre_from_the_Fermi_level_eV": {"r²SCAN+rVV10": {"Cu": -2.41, "Pt": -2.5}}}, "free_atom": {"moment_muB": {"r²SCAN+rVV10": 6.0, "PBEsol": 6.0, "RPBE": 6.0}, "note": "Each is that method's lowest state, while the real atom has 4 unpaired electrons (by ASE's table)."}, "notes_on_the_results": {"doubts": ["The search in RPBE ended with a site or path that DFT hadn't converged and that might change a barrier.", "r²SCAN+rVV10 converged on a lower saddle than the one given, which the search's last paths don't include, so it may have missed a lower route.", "r²SCAN+rVV10 converged on a lower minimum than the one given, which the search's last paths don't include, so it may have missed a lower site.", "PBEsol converged on a lower minimum than the one given, which the search's last paths don't include, so it may have missed a lower site.", "RPBE converged on a lower saddle than the one given, which the search's last paths don't include, so it may have missed a lower route.", "RPBE converged on a lower minimum than the one given, which the search's last paths don't include, so it may have missed a lower site.", "The search met a structure in which the atom has gone beneath the surface, or displaced or reacted with its atoms, and which is 1.48 eV lower in r²SCAN+rVV10, 1.60 eV lower in PBEsol and 1.70 eV lower in RPBE. So any barriers are those of a metastable adatom, and the barrier to that structure, which wasn't calculated, may be lower.", "The methods give the adatom unlike spins at its lowest site, with 2.6 μB in r²SCAN+rVV10, 1.3 μB in PBEsol and 2.3 μB in RPBE."]}, "run_times": ["r²SCAN+rVV10 relaxation of a bulk metal in the DFT code (1 atoms): 8 s on 8 vCPUs (AMD EPYC).", "r²SCAN+rVV10 relaxation of a clean slab (80 atoms): 589 s on 16 vCPUs (AMD EPYC).", "search for sites and paths on the learned potential PET-MAD-S v1.6.0 (81 atoms): 580 s on 8 vCPUs (AMD EPYC).", "r²SCAN+rVV10 single points that steer the search in the DFT code, 12 runs (81 atoms): 197 to 1,092 s each on 16 vCPUs (AMD EPYC, AMD EPYC 9755, Intel Xeon, Intel Xeon 6975P-C).", "search for sites and paths on the learned potential PET-OMat-S v1.0.0, corrected to the DFT points so far, 25 runs (81 atoms): 165 to 741 s each on 8 vCPUs (AMD EPYC, Intel Xeon).", "r²SCAN+rVV10 points that settle a minimum, and its search for lower states, in the DFT code, 5 runs (81 atoms): 924 to 2,451 s each on 16 vCPUs (AMD EPYC, Intel Xeon).", "r²SCAN+rVV10 points that settle a saddle, and its search for lower states, in the DFT code, 7 runs (81 atoms): 793 to 3,005 s each on 16 vCPUs (Intel Xeon).", "r²SCAN+rVV10 single point of a clean slab, with the search for lower states, in the DFT code (80 atoms): 975 s on 16 vCPUs (Intel Xeon).", "r²SCAN+rVV10 states of a free atom in the DFT code (1 atoms): 43 s on 8 vCPUs (AMD EPYC).", "PBEsol relaxation of a bulk metal in the DFT code (1 atoms): 7 s on 8 vCPUs (AMD EPYC).", "PBEsol relaxation of a clean slab, 2 runs (80 atoms): 19 to 314 s each on 16 vCPUs (AMD EPYC, Intel Xeon).", "PBEsol single point of a clean slab, with the search for lower states, in the DFT code (80 atoms): 501 s on 16 vCPUs (AMD EPYC).", "PBEsol states of a free atom in the DFT code (1 atoms): 13 s on 8 vCPUs (AMD EPYC).", "PBEsol points that settle a minimum, and its search for lower states, in the DFT code, 3 runs (81 atoms): 462 to 581 s each on 16 vCPUs (AMD EPYC).", "PBEsol points that settle a saddle, and its search for lower states, in the DFT code, 4 runs (81 atoms): 368 to 2,232 s each on 16 vCPUs (AMD EPYC, Intel Xeon).", "PBEsol single points that steer the search in the DFT code, 5 runs (81 atoms): 85 to 431 s each on 16 vCPUs (Intel Xeon, Intel Xeon Platinum 8259CL).", "PBEsol points that settle a saddle, and its search for lower states, in the DFT code, 3 runs (81 atoms): 38 to 57 s each on one H100.", "RPBE relaxation of a bulk metal in the DFT code (1 atoms): 6 s on 8 vCPUs (AMD EPYC).", "RPBE relaxation of a clean slab, 2 runs (80 atoms): 35 to 230 s each on 16 vCPUs (AMD EPYC).", "RPBE single point of a clean slab, with the search for lower states, in the DFT code (80 atoms): 553 s on 16 vCPUs (Intel Xeon).", "RPBE states of a free atom in the DFT code (1 atoms): 13 s on 8 vCPUs (AMD EPYC).", "RPBE points that settle a minimum, and its search for lower states, in the DFT code (81 atoms): 1,004 s on 16 vCPUs (Intel Xeon).", "RPBE points that settle a saddle, and its search for lower states, in the DFT code, 3 runs (81 atoms): 449 to 1,785 s each on 16 vCPUs (AMD EPYC, Intel Xeon).", "PBEsol single points that steer the search in the DFT code, 4 runs (81 atoms): 18 to 25 s each on one H100.", "PBEsol points that settle a minimum, and its search for lower states, in the DFT code, 3 runs (81 atoms): 32 to 48 s each on one H100.", "RPBE points that settle a saddle, and its search for lower states, in the DFT code, 5 runs (81 atoms): 30 to 64 s each on one H100.", "RPBE single points that steer the search in the DFT code, 5 runs (81 atoms): 11 to 22 s each on one H100.", "RPBE points that settle a minimum, and its search for lower states, in the DFT code, 4 runs (81 atoms): 32 to 109 s each on one H100."]}